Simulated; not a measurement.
{"formula": "SrCuNb2O6F", "space_group": "I-4m2", "property": "Seebeck coefficient against doping and temperature", "of": {"carriers": "holes"}, "method": {"name": "Boltzmann equation at a constant relaxation time, on r²SCAN's bands with spin–orbit coupling", "program": "The DFT code and BoltzTraP2 26.3.1", "known_error": "In our tests on 18 doped crystals with gaps under 1 eV in r²SCAN, it missed 76 measured coefficients by 24 μV/K in the median, and nine in ten by under 100. Our checks add no k-points between the lines that a note describes, so a value can occasionally be off by several times what they show, above all where many bands cross near an edge, as in a supercell."}, "notes": ["The undoped values hang on the gap, and the coefficient above all on the assumption that electrons and holes have the same relaxation time.", "Each mass is that of one parabolic band with as many holes and the same conductivity or Seebeck coefficient. Those are of the holes alone, and count the undoped crystal's own among them.", "While one sign of carrier conducts, the coefficient depends on how the relaxation time changes with energy, and not on its length. The second set of values has scattering in proportion to the density of states, which in doped crystals missed measurements by more, nearly always falling short, and sometimes had the wrong sign.", "Doping only moves the Fermi level in the static crystal's bands, which is crude at 10²¹ per cm³. Phonon drag and polarons are left out, and whether the crystal can be so doped or so heated isn't calculated.", "The remaining notes are on the crystal's structure and ground state.", "r²SCAN binds monovalent Cu in oxides too weakly against divalent Cu and the metal, by about 0.1 eV for each Cu atom in our test against measurement. So it makes Cu₂O unstable against CuO and Cu, though the real one is stable.", "r²SCAN puts Cu's and Ag's filled d levels too high, so such a compound's gap is typically 0.8 to 1.5 eV too narrow, and can close."], "caution": "Some of these results are doubtful; see the notes after them.", "values": {"net_doping_per_cm3": [1e+18, 1e+19, 1e+20, 1e+21], "seebeck_coefficient_microvolt_per_K": {"300 K": [-303, -223, 259, 127], "600 K": [-200, -201, -188, 116], "900 K": [-165, -166, -170, -67]}, "seebeck_coefficient_with_scattering_by_density_of_states_microvolt_per_K": {"300 K": [-340, -372, -52, 90], "600 K": [-217, -221, -253, -187], "900 K": [-174, -176, -189, -256]}, "seebeck_coefficient_by_axis_microvolt_per_K": {"a": {"300 K": [-306, -229, 259, 129], "600 K": [-201, -202, -190, 116], "900 K": [-166, -166, -170, -68]}, "c": {"300 K": [206, 315, 255, 67], "600 K": [160, 165, 198, 109], "900 K": [157, 157, 161, 118]}}, "conductivity_over_relaxation_time_1e18_per_ohm_m_s": {"300 K": [0.34, 0.23, 0.39, 3.0], "600 K": [3.8, 3.7, 2.5, 2.5], "900 K": [9.4, 9.2, 7.9, 4.1]}, "conductivity_over_relaxation_time_by_axis_1e18_per_ohm_m_s": {"a": {"300 K": [0.51, 0.34, 0.57, 4.3], "600 K": [5.7, 5.5, 3.8, 3.7], "900 K": [14, 14, 12, 6.1]}, "c": {"300 K": [0.0056, 0.0076, 0.045, 0.26], "600 K": [0.024, 0.024, 0.033, 0.14], "900 K": [0.032, 0.032, 0.036, 0.088]}}, "undoped_seebeck_coefficient_microvolt_per_K": {"300 K": -307, "600 K": -200, "900 K": -165}, "undoped_seebeck_coefficient_with_scattering_by_density_of_states_microvolt_per_K": {"300 K": -335, "600 K": -217, "900 K": -174}, "undoped_seebeck_coefficient_by_axis_microvolt_per_K": {"a": {"300 K": -309, "600 K": -201, "900 K": -166}, "c": {"300 K": 187, "600 K": 159, "900 K": 157}}, "undoped_conductivity_over_relaxation_time_1e18_per_ohm_m_s": {"300 K": 0.36, "600 K": 3.8, "900 K": 9.4}, "undoped_conductivity_over_relaxation_time_by_axis_1e18_per_ohm_m_s": {"a": {"300 K": 0.54, "600 K": 5.8, "900 K": 14}, "c": {"300 K": 0.0055, "600 K": 0.024, "900 K": 0.032}}, "undoped_carriers_of_each_sign_per_cm3": {"300 K": 7e+18, "600 K": 8e+19, "900 K": 2.1e+20}, "fermi_level_below_the_valence_band_top_eV": {"300 K": [-0.11, -0.1, -0.04, 0.03], "600 K": [-0.15, -0.15, -0.12, -0.01], "900 K": [-0.19, -0.19, -0.17, -0.06]}, "conductivity_mass_in_electron_masses": {"300 K": [7.5, 7.5, 7.7, 9.5], "600 K": [12, 12, 12, 13], "900 K": [15, 15, 15, 16]}, "seebeck_mass_in_electron_masses": {"300 K": [5.3, 5.3, 5.3, 4.9], "600 K": [4.7, 4.7, 4.7, 4.5], "900 K": [4.0, 4.0, 4.0, 3.9]}, "highest_power_factor_over_relaxation_time_1e10_W_per_m_K2_s": {"300 K": 5.3, "600 K": 3.4}, "doping_at_that_power_factor_per_cm3": {"300 K": 6e+20, "600 K": 1e+21}, "seebeck_coefficient_at_that_power_factor_microvolt_per_K": {"300 K": 169, "600 K": 116}, "gap_of_these_bands_eV": 0.16}, "structure": {"cell": {"a": 3.817, "c": 19.97}, "sites": [["Sr", "2a", 0, 0, 0], ["Cu", "2c", 0, 0.5, 0.25], ["Nb", "4e", 0, 0, 0.3779], ["O", "4e", 0, 0, 0.2879], ["O", "4f", 0, 0.5, 0.0934], ["O", "4f", 0, 0.5, 0.5965], ["F", "2b", 0, 0, 0.5]], "relaxed_in": "r²SCAN", "starting_structure": "a calculated one from the Materials Project"}, "ground_state": {"method": "r²SCAN", "program": "dft", "energy_above_hull_meV_per_atom": 60, "magnetic_order": "none"}, "notes_on_the_results": {"notes": ["The undoped crystal's own electrons and holes change the coefficient by 10 μV/K or more up to 10²⁰ per cm³ at 300 K, up to 10²¹ at 600 K and up to 10²¹ at 900 K, and the second set's often at heavier doping and lower temperature too. Those values, of which some even have their sign reversed, hang on the gap, and on giving electrons and holes the same relaxation time. r²SCAN usually makes a gap too narrow. HSE06 gives these bands a gap of 1.28 eV.", "The holes are so heavy that they may hop rather than move in bands, which the calculation assumes.", "The bands have a gap of 0.16 eV, against a gap of 0.20 eV without spin–orbit coupling.", "Within 0.3 eV of their top, the valence bands have maxima at a point near k = (0.12, 0.11, 0.01) (4 valleys, in one spin–orbit branch) and at a point near k = (0.11, 0.11, 0) (one valley, in one spin–orbit branch, 0.07 eV lower). Here k is in the reciprocal axes of the conventional cell. Valleys with a barrier of under 15 meV between them count as one. Where the coupling parts the spins, a valley that is named for a point may lie beside it. Where two bands cross, the interpolation can make the crossing look like a valley.", "The sums count the calculated bands' states within 1.2 eV of the band edges, with BoltzTraP2's limit on the Fermi function's argument (fd._FD_XMAX) set to 60. For the second set, our script finds the mean squared velocity at each energy in bins of 0.005 meV, on up to eight randomly shifted k-meshes.", "BoltzTraP2 interpolated the bands from 358 k-points that symmetry leaves distinct, and misses further points near the edges by about 1 meV. The crystal's lattice planes lie up to 10.0 Å apart, so each k-point near a band edge was put on a line of 16 across the zone, at right angles to those planes. As a check, the sums were repeated with lines of half as many, and with a Fourier series that is smoother from one line to the next, and on a coarser mesh of the interpolated bands, each time with other random shifts. That changes the given tables of Seebeck coefficients and conductivities by 1% or less, with a coefficient's size taken as at least 86 μV/K and at most 500.", "The values without an axis are for grains of all orientations side by side. It can conduct under 5% as well along c as it does at best, so the coefficient there is of little use, and a few carriers of the other sign can set it.", "The highest power factor is sought among the dopings of 10¹⁷ to 10²¹ per cm³ that give the coefficient the carriers' own sign, and leave the Fermi level within 0.5 eV of the gap. At 600 K it is still rising at one of those limits. At 900 K there is no such doping."]}, "run_times": {"this_property": ["r²SCAN+SOC single point with band energies, 3 runs (11 atoms, 128 k-points): from 15 s (bands at 41 k-points) to 22 s (bands at 63 k-points) on 16 vCPUs (Intel Xeon), summing to 53 s.", "r²SCAN+SOC single point with band energies, 2 runs (11 atoms, 128 k-points): 3.3 min (bands at 128 k-points) and 3.4 min (bands at 129 k-points) on 4 vCPUs (Intel Xeon).", "BoltzTraP2, band interpolation and Boltzmann transport, 4 runs (11 atoms, 14 bands): from 13 s (196 irreducible k-points) to 56 s (358 irreducible k-points) on 4 vCPUs (AMD EPYC), summing to 1.7 min.", "BoltzTraP2, band interpolation and search for valleys (11 atoms, 14 bands, 107 irreducible k-points): 5 s on 4 vCPUs (AMD EPYC).", "Together these used 48 vCPU-minutes."]}}